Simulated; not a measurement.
{"material": "amorphous SiO₂/largely crystalline HfO₂ with an oxide layer of 50% Rb and 50% Zr", "family": "dipole layers between amorphous silica and largely crystalline hafnia", "design": {"dopant": "Rb", "codopant": "Zr", "share": 50}, "added_cations_1e14_per_cm2": {"Rb": 3.63, "Zr": 3.63}, "method": "Learned potentials made this structure. NEP89 quenched the two films, and PET-MAD relaxed them, and then, with every mass set to 25 u, melted the middle of the stack at 5000 K, held it at 3200 K for 4.5 ps, cooled it to 1400 K in 9 ps and then to 100 K, and relaxed it. r²SCAN at 500 eV (PAW, Γ point, dipole correction) then relaxed it for up to 12 steps, towards 0.12 eV/Å. Atoms tagged 0 stayed where the potentials put them, and those tagged 2 moved as one body. The undoped stacks' and crystalline oxides' values were calculated beforehand in the DFT code, with the same PAW files. A threshold shift is the vacuum step of a blank, which is the same stack with a layer of HfO₂, less this stack's.", "check_against_measurements": "This method missed its check: for six elements, differences between mean shifts were 0.32 V off, where 0.25 was allowed and predicting no change gives 0.44. That supports a large change's direction, and not its size. The other quantities are unchecked. No measured shift was compared for Rb. No measured shift was compared for Zr.", "limits": "There is no silicon channel, gate metal or fixed charge, and the layer was put at the interface by hand. The potentials have no explicit long-range electrostatics. PET-MAD's energies favour large dipoles more than r²SCAN's do, so it probably exaggerates differences between layers. The slab's free faces can set its gap. The melt's height is fixed by an assumed volume for each oxide, which the added thickness mostly repeats.", "note": "This is one small glass. Its step scatters from glass to glass by 0.6 to 1.2 V, depending on the layer, so only the mean of many is a prediction. A state's shares are as the DFT code divides it among the atoms, and another division would give other shares.", "zero_of_the_shifts": "The blank only adds HfO₂ to HfO₂, which should shift nothing, yet its vacuum step lies 0.26 ± 0.05 V from that of the stack with no layer, for an unknown cause. So the zero of these shifts is unsure by about that much, and those from the blank were mostly more negative than the measured ones.", "threshold_shift_of_all_cells_V": {"mean": -1.13, "standard_error": 0.084, "cells": 127, "mean_from_the_stack_with_no_layer": -0.869}, "r2SCAN": {"vacuum_step_hafnia_less_silica_eV": -0.233, "slab_gap_eV": 4.208, "highest_filled_state_shares": {"Si": 0.0, "O": 0.94, "Hf": 0.04, "Rb": 0.02, "Zr": 0.0}, "lowest_empty_state_shares": {"Si": 0.09, "O": 0.56, "Hf": 0.06, "Rb": 0.16, "Zr": 0.12}, "threshold_shift_V": -1.859, "largest_force_left_eV_per_angstrom": 0.645, "dopants": {"Rb": {"effective_coordination_number": 5.9, "oxygen_bond_angstrom": 2.919, "share_of_its_oxygens_on_Si": 0.48, "share_of_its_oxygens_on_Hf": 0.52}, "Zr": {"effective_coordination_number": 5.62, "oxygen_bond_angstrom": 2.102, "share_of_its_oxygens_on_Si": 0.15, "share_of_its_oxygens_on_Hf": 0.8}}, "Si_O_Si_bridges": 46, "oxygens_on_one_Si": 4, "O_O_bonds": 0}, "structure_from_the_learned_potentials": {"cell_angstrom": [10.5, 10.5, 29.0], "elements": "Si O Si Si Si O O O O Si O O Si O O O O O Si O O Si O O Si Si O Si O Si O O O O Si O O Si O Si O O O Si Si O Si Si Si O Si O O O Si O O O O O O O O Si O O O O O Si O O O Hf Hf Hf Hf Hf Hf O Hf O Hf O O O O O Hf Hf O O O O Hf O O O Hf O O O O O Hf O O O O Hf Hf Hf Hf O O O O O O O O Hf O Hf O O O Hf O O O O Hf O O O O Hf O Hf O O Hf O Rb O O O O Rb O O Zr Zr O O Zr Rb Zr O O Rb", "tags": "111101100011101111100011001001100010010001111001001111000110010000110111121221211111212122211222211112121211212212112211112112211122112222221222111111111111111111", "positions_angstrom": [[8.588, 9.014, 11.687], [7.795, 10.401, 11.791], [6.078, 7.591, 11.598], [2.23, 7.107, 9.247], [8.864, 7.868, 6.21], [10.253, 2.09, 11.846], [1.389, 5.893, 9.941], [5.533, 2.681, 6.548], [7.373, 4.471, 5.908], [2.384, 2.802, 8.763], [1.314, 8.5, 14.433], [9.227, 3.786, 10.126], [4.695, 4.971, 11.695], [10.433, 10.126, 8.439], [3.846, 10.073, 10.127], [8.861, 1.254, 9.667], [8.836, 8.475, 10.164], [3.58, 1.99, 9.504], [7.861, 7.515, 9.269], [9.747, 3.645, 5.259], [7.304, 3.575, 8.352], [9.928, 2.061, 5.639], [5.765, 6.116, 12.199], [10.008, 9.059, 12.458], [4.35, 5.27, 8.668], [6.373, 3.944, 7.058], [2.23, 9.538, 12.306], [0.784, 9.171, 7.426], [3.167, 4.187, 8.548], [1.624, 5.752, 11.558], [0.928, 4.386, 12.066], [6.188, 0.344, 5.529], [8.029, 0.079, 7.374], [1.421, 7.861, 8.112], [1.198, 2.825, 11.608], [2.064, 2.247, 7.3], [4.922, 0.519, 7.882], [6.685, 1.086, 11.752], [10.311, 8.581, 6.29], [8.949, 4.845, 6.04], [3.718, 6.763, 8.747], [0.986, 6.965, 12.41], [10.491, 3.672, 18.022], [8.526, 4.53, 8.898], [4.618, 0.795, 9.438], [1.906, 10.106, 6.743], [2.13, 1.106, 6.167], [9.004, 2.359, 10.837], [5.07, 1.144, 6.382], [5.334, 5.141, 7.399], [3.402, 9.08, 11.278], [4.776, 8.516, 11.986], [5.941, 1.063, 10.315], [8.074, 5.94, 9.523], [7.746, 10.481, 5.769], [3.649, 1.097, 5.583], [9.071, 6.394, 5.535], [5.039, 4.876, 10.099], [4.798, 3.689, 12.633], [9.815, 1.931, 7.268], [0.899, 1.515, 5.168], [5.676, 1.094, 13.006], [9.45, 4.824, 7.598], [9.256, 0.728, 8.207], [8.181, 7.773, 7.695], [7.981, 8.925, 5.329], [3.21, 5.642, 11.898], [7.657, 2.414, 11.755], [8.751, 1.072, 5.052], [1.027, 8.552, 12.88], [6.38, 7.756, 9.982], [1.3, 2.814, 9.962], [3.918, 8.665, 19.054], [7.036, 9.1, 23.519], [1.919, 7.634, 18.632], [8.786, 6.516, 22.42], [5.283, 1.265, 22.418], [3.437, 4.856, 19.683], [5.284, 6.514, 22.422], [5.084, 3.655, 19.663], [8.767, 2.435, 18.252], [5.44, 0.667, 16.963], [1.733, 10.229, 15.667], [2.518, 7.998, 10.521], [1.782, 10.395, 23.889], [5.256, 6.198, 20.173], [0.039, 5.108, 21.941], [3.429, 6.293, 18.129], [0.035, 9.103, 23.52], [1.784, 6.515, 22.425], [0.031, 10.357, 21.936], [0.058, 6.637, 18.38], [3.502, 1.289, 18.474], [3.532, 10.352, 21.934], [0.035, 3.851, 23.522], [7.036, 2.378, 22.13], [1.782, 2.701, 23.946], [3.624, 0.132, 14.674], [6.855, 4.731, 19.693], [1.709, 3.809, 19.904], [4.656, 2.843, 15.479], [8.786, 7.952, 23.947], [1.71, 1.129, 20.268], [5.284, 10.393, 23.891], [10.486, 10.409, 19.872], [0.036, 7.633, 22.13], [5.176, 8.054, 16.36], [6.855, 3.289, 18.013], [8.782, 10.394, 23.895], [3.437, 10.402, 19.858], [8.786, 1.265, 22.42], [3.535, 9.101, 23.518], [8.6, 7.555, 18.664], [1.784, 7.955, 23.948], [3.259, 3.731, 17.818], [6.714, 8.59, 18.977], [7.036, 10.351, 21.934], [3.534, 7.627, 22.133], [1.836, 6.313, 20.284], [8.702, 3.85, 19.805], [1.921, 8.895, 17.064], [8.722, 0.071, 16.284], [0.034, 2.385, 22.127], [7.187, 10.328, 19.822], [9.007, 8.705, 17.099], [7.035, 7.628, 22.131], [8.781, 5.143, 23.892], [4.918, 2.538, 17.626], [8.786, 1.166, 20.324], [7.07, 6.132, 18.174], [5.284, 2.701, 23.944], [3.531, 5.1, 21.938], [10.486, 4.988, 19.722], [7.795, 0.58, 18.103], [7.032, 5.102, 21.936], [3.534, 2.378, 22.131], [5.282, 5.142, 23.894], [3.533, 3.849, 23.522], [8.786, 2.702, 23.948], [1.782, 1.267, 22.416], [5.349, 0.628, 20.264], [5.285, 7.952, 23.945], [7.035, 3.849, 23.52], [1.784, 5.144, 23.901], [9.022, 7.437, 14.785], [10.459, 1.003, 18.197], [7.49, 7.969, 12.357], [10.361, 0.091, 15.189], [7.291, 9.965, 15.05], [3.155, 6.366, 15.215], [8.7, 2.13, 16.26], [1.883, 1.626, 16.352], [5.389, 9.884, 15.594], [1.685, 2.37, 18.263], [8.795, 6.293, 20.308], [2.307, 2.244, 12.615], [5.267, 7.36, 18.302], [7.142, 3.534, 14.53], [4.044, 2.055, 13.796], [8.987, 9.07, 19.937], [1.557, 9.141, 19.864], [0.216, 2.967, 14.805]]}, "structure_after_r2SCAN": {"cell_angstrom": [10.5, 10.5, 29.0], "elements": "Si O Si Si Si O O O O Si O O Si O O O O O Si O O Si O O Si Si O Si O Si O O O O Si O O Si O Si O O O Si Si O Si Si Si O Si O O O Si O O O O O O O O Si O O O O O Si O O O Hf Hf Hf Hf Hf Hf O Hf O Hf O O O O O Hf Hf O O O O Hf O O O Hf O O O O O Hf O O O O Hf Hf Hf Hf O O O O O O O O Hf O Hf O O O Hf O O O O Hf O O O O Hf O Hf O O Hf O Rb O O O O Rb O O Zr Zr O O Zr Rb Zr O O Rb", "tags": "111101100011101111100011001001100010010001111001001111000110010000110111121221211111212122211222211112121211212212112211112112211122112222221222111111111111111111", "positions_angstrom": [[8.487, 9.036, 11.687], [7.746, 10.444, 11.758], [5.958, 7.655, 11.548], [2.232, 7.105, 9.246], [8.864, 7.868, 6.21], [10.235, 2.073, 11.782], [1.296, 5.946, 9.887], [5.533, 2.681, 6.548], [7.373, 4.471, 5.908], [2.384, 2.802, 8.763], [1.269, 8.637, 14.399], [9.216, 3.79, 10.108], [4.637, 4.94, 11.612], [10.433, 10.126, 8.439], [3.682, 10.053, 9.996], [8.826, 1.257, 9.641], [8.76, 8.486, 10.17], [3.578, 2.003, 9.498], [7.812, 7.524, 9.264], [9.747, 3.645, 5.259], [7.304, 3.575, 8.352], [9.928, 2.061, 5.639], [5.571, 6.202, 12.145], [9.885, 8.981, 12.471], [4.35, 5.27, 8.668], [6.373, 3.944, 7.058], [2.038, 9.581, 12.141], [0.784, 9.171, 7.426], [3.167, 4.187, 8.548], [1.539, 5.763, 11.498], [0.75, 4.434, 11.949], [6.188, 0.344, 5.529], [8.029, 0.079, 7.374], [1.421, 7.861, 8.112], [1.147, 2.875, 11.563], [2.064, 2.247, 7.3], [4.922, 0.519, 7.882], [6.63, 1.132, 11.768], [10.311, 8.581, 6.29], [8.949, 4.845, 6.04], [3.718, 6.763, 8.747], [0.99, 6.974, 12.425], [10.563, 4.159, 17.409], [8.513, 4.542, 8.896], [4.566, 0.772, 9.435], [1.906, 10.106, 6.743], [2.13, 1.106, 6.167], [8.98, 2.359, 10.81], [5.07, 1.144, 6.382], [5.334, 5.141, 7.399], [3.305, 9.135, 11.237], [4.722, 8.667, 11.94], [5.851, 0.978, 10.358], [8.034, 5.948, 9.513], [7.746, 10.481, 5.769], [3.649, 1.097, 5.583], [9.071, 6.394, 5.535], [5.093, 4.89, 10.049], [4.835, 3.634, 12.464], [9.815, 1.931, 7.268], [0.899, 1.515, 5.168], [5.698, 1.172, 13.054], [9.45, 4.824, 7.598], [9.256, 0.728, 8.207], [8.181, 7.773, 7.695], [7.981, 8.925, 5.329], [3.108, 5.494, 11.765], [7.604, 2.456, 11.671], [8.751, 1.072, 5.052], [0.934, 8.575, 12.862], [6.314, 7.775, 9.937], [1.271, 2.832, 9.914], [3.977, 9.158, 18.542], [7.055, 9.633, 22.898], [1.944, 8.165, 18.105], [8.805, 7.049, 21.8], [5.302, 1.797, 21.797], [3.477, 5.396, 19.119], [5.303, 7.046, 21.801], [5.138, 4.21, 19.068], [8.787, 2.95, 17.675], [5.331, 1.42, 15.913], [1.803, 10.658, 15.176], [2.603, 7.886, 10.566], [1.802, 10.928, 23.268], [5.31, 6.724, 19.562], [0.058, 5.64, 21.32], [3.448, 6.84, 17.573], [0.054, 9.635, 22.899], [1.803, 7.047, 21.804], [0.05, 10.889, 21.315], [0.1, 7.137, 17.81], [3.569, 1.805, 17.855], [3.552, 10.884, 21.313], [0.054, 4.383, 22.901], [7.055, 2.91, 21.509], [1.801, 3.234, 23.325], [3.574, 0.279, 14.18], [6.927, 5.297, 19.086], [1.735, 4.28, 19.324], [4.652, 3.806, 15.188], [8.805, 8.484, 23.326], [1.71, 1.638, 19.583], [5.303, 10.925, 23.27], [10.514, 10.865, 19.224], [0.055, 8.166, 21.509], [5.252, 8.498, 15.784], [6.93, 3.876, 17.436], [8.802, 10.926, 23.274], [3.451, 10.902, 19.24], [8.805, 1.798, 21.799], [3.554, 9.633, 22.898], [8.641, 8.134, 18.177], [1.803, 8.487, 23.328], [3.257, 4.27, 17.322], [6.768, 9.162, 18.311], [7.056, 10.883, 21.314], [3.553, 8.159, 21.512], [1.857, 6.794, 19.692], [8.766, 4.383, 19.204], [1.994, 9.69, 16.834], [8.904, 0.585, 15.756], [0.053, 2.917, 21.506], [7.199, 10.875, 19.214], [9.349, 9.378, 16.788], [7.054, 8.16, 21.51], [8.8, 5.675, 23.271], [4.975, 3.132, 17.081], [8.849, 1.698, 19.653], [7.147, 6.708, 17.562], [5.304, 3.233, 23.323], [3.55, 5.632, 21.318], [10.532, 5.488, 19.122], [7.702, 1.141, 17.466], [7.051, 5.634, 21.315], [3.553, 2.91, 21.51], [5.302, 5.675, 23.273], [3.552, 4.382, 22.901], [8.805, 3.234, 23.327], [1.801, 1.799, 21.795], [5.358, 1.165, 19.631], [5.304, 8.484, 23.324], [7.054, 4.381, 22.899], [1.803, 5.676, 23.28], [8.836, 7.549, 14.822], [10.544, 1.493, 17.499], [7.364, 7.999, 12.332], [10.5, 0.637, 14.602], [7.509, 10.176, 14.668], [3.447, 6.458, 14.783], [8.769, 2.624, 15.687], [2.332, 2.206, 15.507], [5.552, 10.291, 14.907], [1.77, 2.881, 17.729], [8.807, 6.798, 19.698], [2.312, 2.436, 12.552], [5.304, 7.891, 17.715], [7.132, 4.14, 14.09], [3.908, 2.372, 14.003], [8.954, 9.602, 19.504], [1.572, 9.601, 19.432], [0.292, 3.677, 14.567]]}, "run_times": ["melt and quench of 2 cells with the learned potential PET-MAD, 64 runs (162 atoms): 2,123 to 4,220 s each on 4 vCPUs (AMD EPYC, Intel Xeon).", "r²SCAN relaxation, 127 runs (162 atoms): 100 to 1,238 s each on 16 vCPUs (AMD EPYC, Intel Xeon).", "HSE06 single point, 4 runs (162 atoms): 411 to 592 s each on 16 vCPUs (AMD EPYC)."]}